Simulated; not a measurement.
{"formula": "La2IrPtIn4", "space_group": "Amm2", "property": "Bader charges", "method": {"name": "r²SCAN, with Bader's analysis of the density", "program": "our DFT code", "known_error": "In our tests on over 100 crystals, our DFT code's and VASP's mean charges of an element differed by 0.01 e in the median, and by about 0.3 e at most, in perchlorates, where our DFT code's match a calculation with all the electrons."}, "notes": ["A Bader charge is not an oxidation state: in a salt it's usually smaller, and in an alloy it also counts how the atoms share the space.", "Our own script averages the atoms' charges, and gives any maximum of the density on a bond between two like atoms of a non-metal or metalloid to those atoms.", "Electrons between the atoms, as in an electride, count as an atom's unless the density has a maximum there.", "The values leave out spin–orbit coupling."], "structure": {"cell": {"a": 7.877, "b": 4.534, "c": 10.57}, "sites": [["La", "2a", 0, 0, 0], ["La", "2b", 0.5, 0, 0.1378], ["Ir", "2a", 0, 0, 0.2776], ["Pt", "2b", 0.5, 0, 0.8526], ["In", "4c", 0.1965, 0, 0.7138], ["In", "4c", 0.3, 0, 0.4222]], "relaxed_in": "r²SCAN", "starting_structure": "a calculated one from the Open Quantum Materials Database"}, "values": {"mean_charges_e": {"La": 1.46, "Ir": -1.58, "Pt": -1.58, "In": 0.06}, "mean_basin_volumes_Å3": {"La": 22.9, "Ir": 26.3, "Pt": 26.3, "In": 22.6}}, "ground_state": {"method": "r²SCAN", "program": "our DFT code", "energy_above_hull_meV_per_atom": 10, "magnetic_order": "none"}, "run_times": {"this_property": ["Our DFT code, r²SCAN single point with Bader charges (8 atoms, 540 k-points): 56 s on 4 vCPUs (AMD EPYC)."]}}